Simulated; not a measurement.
{"formula": "CaRh3C", "space_group": "Pm-3m", "property": "magnetic moments under pressure", "method": {"name": "r²SCAN, from cells of slightly less and more volume with the shape and atoms relaxed, at 0 K", "program": "dft", "known_error": "In our tests of r²SCAN on three strongly magnetic metals, the net moment's fall with pressure was within 12% of the measured one in two of them, but three times too small in YFe₂, and in 29 crystals whose d ln m/d ln V was 1 or more, another meta-GGA found no magnetic order in half, and typically differed by a factor of two in the rest."}, "caution": "The crystal's structure or ground state is in some doubt; see the notes after the results.", "structure": {"cell": {"a": 4.133}, "sites": [["Ca", "1a", 0, 0, 0], ["Rh", "3c", 0, 0.5, 0.5], ["C", "1b", 0.5, 0.5, 0.5]], "relaxed_in": "r²SCAN", "starting_structure": "a calculated one, made by putting other elements into a structure from the Materials Project or the Crystallography Open Database and relaxing it with the learned potential PET-OMat"}, "values": {"log_moment_slope_with_log_volume": null, "hydrostatic_bulk_modulus_GPa": 186}, "ground_state": {"method": "r²SCAN", "program": "dft", "energy_above_hull_meV_per_atom": 0, "magnetic_order": "ferromagnetic", "kind_of_order_is_decided_in_this_method": false}, "notes_on_the_results": {"notes": ["With 2% less and more volume (steps of 0.02 in ln V), and the shape and atoms relaxed, in the same magnetic order, the pressure changes by +3.89 and −3.56 GPa, which is a bulk modulus of 186 GPa.", "The moments are lost when squeezed, so no slope is given. From the squeezed cell to the stretched one, the integral of the spin density's size is 0.000, 0.097 and 0.135 μB per atom.", "The remaining notes are on the crystal's structure and ground state.", "The magnetic order is undecided, since the lowest states are too close to rank with confidence. DFT often gives a metal weak moments that the real one lacks, so this one's may not be real."]}, "run_times": {"this_property": ["r²SCAN relaxation in a fixed cell, 4 runs (5 atoms, 1,372 k-points, spin-polarised, 1 step): 6 to 8 s each on 16 vCPUs (AMD EPYC), summing to 29 s."]}}